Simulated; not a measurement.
{"series": "O on As's site in AlAs, at each charge, as a scatterer of heat", "what_changes": "the charge", "about": "These values are gathered from the members' own records, and the series may have further members that aren't given here. A pair of members is compared in the methods that have both. The methods disagree on it if two put it in opposite orders, each by more than any stated margin, and it's otherwise too close to tell if one is within that margin. Signs are counted likewise. A percentage is null where the mean size is within the margin. Agreement between methods doesn't show that they're right.", "quantities": [{"quantity": "the thermal resistivity that 1e20 defects per cm³ add at 300 K, in m K/kW", "methods_and_checks": ["Each value is from VASP's force constants in that method, our T-matrix for one defect, and phono3py's Boltzmann equation, with our own sum over the three lowest branches. HSE06 and PBEsol take part of their force constants from r²SCAN, so the three aren't independent. Scattering by free carriers is left out, and for dopants that give them the measured added resistivity is typically four times r²SCAN's. For other impurities r²SCAN's is typically off by a factor of 1.6, either way. Both missed our pass mark of 1.5. Defects nearly always lower the conductivity, so the tally of signs says little here."], "members": [{"member": "a charge of +1", "note": "In r²SCAN the guest has moved 0.6 Å off the site of the As that it replaces, so it isn't a plain substitution.", "r²SCAN": 20.6, "HSE06": 21.0, "PBEsol": 23.6}, {"member": "a charge of −1", "note": "In r²SCAN the guest has moved 0.9 Å off the site of the As that it replaces, so it isn't a plain substitution.", "r²SCAN": 22.0, "HSE06": 23.6, "PBEsol": 22.3}], "agreement": {"all methods": {"on_each_member's_sign": {"agree": 2, "disagree": 0}, "on_each_pair's_order": {"agree": 0, "disagree": 1}}, "HSE06 against r²SCAN": {"on_each_member's_sign": {"agree": 2, "disagree": 0}, "on_each_pair's_order": {"agree": 1, "disagree": 0}, "mean_difference": 1.0, "mean_absolute_difference_as_percent_of_the_mean_size": 4.7, "mean_absolute_difference_in_changes_between_members_as_percent_of_their_mean_size": 85.7}, "PBEsol against r²SCAN": {"on_each_member's_sign": {"agree": 2, "disagree": 0}, "on_each_pair's_order": {"agree": 0, "disagree": 1}, "mean_difference": 1.65, "mean_absolute_difference_as_percent_of_the_mean_size": 7.7, "mean_absolute_difference_in_changes_between_members_as_percent_of_their_mean_size": 192.9}}}, {"quantity": "the fall in the conductivity, as a mean over directions, at 300 K with 1e20 defects per cm³, in per cent", "methods_and_checks": ["Each value is from VASP's force constants in that method, our T-matrix for one defect, and phono3py's Boltzmann equation, with our own sum over the three lowest branches. HSE06 and PBEsol take part of their force constants from r²SCAN, so the three aren't independent. Scattering by free carriers is left out, and for dopants that give them the measured added resistivity is typically four times r²SCAN's. For other impurities r²SCAN's is typically off by a factor of 1.6, either way. Both missed our pass mark of 1.5. Defects nearly always lower the conductivity, so the tally of signs says little here."], "members": [{"member": "a charge of +1", "note": "In r²SCAN the guest has moved 0.6 Å off the site of the As that it replaces, so it isn't a plain substitution.", "r²SCAN": 67.3, "HSE06": 67.7, "PBEsol": 62.5}, {"member": "a charge of −1", "note": "In r²SCAN the guest has moved 0.9 Å off the site of the As that it replaces, so it isn't a plain substitution.", "r²SCAN": 68.7, "HSE06": 70.2, "PBEsol": 61.1}], "agreement": {"margin": 1.0, "all methods": {"on_each_member's_sign": {"agree": 2, "disagree": 0}, "on_each_pair's_order": {"agree": 0, "disagree": 1}}, "HSE06 against r²SCAN": {"on_each_member's_sign": {"agree": 2, "disagree": 0}, "on_each_pair's_order": {"agree": 1, "disagree": 0}, "mean_difference": 0.95, "mean_absolute_difference_as_percent_of_the_mean_size": 1.4, "mean_absolute_difference_in_changes_between_members_as_percent_of_their_mean_size": 78.6}, "PBEsol against r²SCAN": {"on_each_member's_sign": {"agree": 2, "disagree": 0}, "on_each_pair's_order": {"agree": 0, "disagree": 1}, "mean_difference": -6.2, "mean_absolute_difference_as_percent_of_the_mean_size": 9.1, "mean_absolute_difference_in_changes_between_members_as_percent_of_their_mean_size": 200.0}}}, {"quantity": "the guest's mean stiffness against being moved alone, as a change in per cent from that of the atom that it replaces", "methods_and_checks": ["Each value is from VASP's force constants in that method, our T-matrix for one defect, and phono3py's Boltzmann equation, with our own sum over the three lowest branches. HSE06 and PBEsol take part of their force constants from r²SCAN, so the three aren't independent. Scattering by free carriers is left out, and for dopants that give them the measured added resistivity is typically four times r²SCAN's. For other impurities r²SCAN's is typically off by a factor of 1.6, either way. Both missed our pass mark of 1.5."], "members": [{"member": "a charge of +1", "note": "In r²SCAN the guest has moved 0.6 Å off the site of the As that it replaces, so it isn't a plain substitution.", "r²SCAN": -20.0, "HSE06": -21.0, "PBEsol": -19.0}, {"member": "a charge of −1", "note": "In r²SCAN the guest has moved 0.9 Å off the site of the As that it replaces, so it isn't a plain substitution.", "r²SCAN": -8.0, "HSE06": -11.0, "PBEsol": -10.0}], "agreement": {"margin": 2.0, "all methods": {"on_each_member's_sign": {"agree": 2, "disagree": 0}, "on_each_pair's_order": {"agree": 1, "disagree": 0}}, "HSE06 against r²SCAN": {"on_each_member's_sign": {"agree": 2, "disagree": 0}, "on_each_pair's_order": {"agree": 1, "disagree": 0}, "mean_difference": -2.0, "mean_absolute_difference_as_percent_of_the_mean_size": 14.3, "mean_absolute_difference_in_changes_between_members_as_percent_of_their_mean_size": 16.7}, "PBEsol against r²SCAN": {"on_each_member's_sign": {"agree": 2, "disagree": 0}, "on_each_pair's_order": {"agree": 1, "disagree": 0}, "mean_difference": -0.5, "mean_absolute_difference_as_percent_of_the_mean_size": 10.7, "mean_absolute_difference_in_changes_between_members_as_percent_of_their_mean_size": 25.0}}}]}